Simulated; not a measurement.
{"formula": "Fe2Ni", "space_group": "Cmcm", "property": "phonon spectrum", "method": {"name": "harmonic phonons by finite displacements in r²SCAN", "program": "The DFT code for the forces and phonopy 4.13 for the interpolation, with our own scripts for the force constants and sums", "known_error": "In our tests on crystals that r²SCAN makes magnetic metals, the highest optical frequency at Γ, without any longitudinal shift, was typically 4% from the measured one and at worst 19% (12 crystals), but it gave a stable ferromagnet (hcp Co) a large imaginary mode in two programs."}, "notes": ["The force constants are from frozen waves at 21 distinct wavevectors, on a superlattice that is at least 12 Å across.", "The electrons are smeared by 0.15 eV, which weakens any anomaly that comes from the Fermi surface.", "The sums over the modes are given whether or not the crystal survives to each temperature, and leave out anharmonicity, thermal expansion, the electrons' part and the spins' part.", "The k-points can move a metal's low modes far: in our tests a denser mesh raised one by half in one metal, and made a large imaginary one real in another.", "An instability that the Fermi surface causes between the calculated wavevectors could be missed, as could a weak one to a uniform strain.", "The Debye temperature is that of a Debye spectrum with the same mean frequency, and can lie far from the usual one, which rests on the sound waves.", "The dispersion's lines are in the reciprocal axes of the conventional cell, and run from Γ up to the wave that doubles the primitive cell. A point with * is interpolated, which is least sure for the lowest branches, and can make a real mode imaginary.", "Wavevectors q are in the reciprocal axes of the conventional cell. After ≡ comes the shortest equivalent one.", "The remaining notes are on the crystal's structure and ground state.", "r²SCAN puts the magnetic metals Cr, Fe and Co too low in energy beside many of their compounds, so one that has been made can seem unstable, most of all where that element is among its competing phases.", "r²SCAN can give a metal moments that are too large, or that the real one lacks, and can choose the wrong order."], "caution": "The crystal's structure or ground state is in some doubt; see the notes after the results.", "values": {"has_imaginary_modes": false, "highest_frequency_cm-1": 321, "optical_frequencies_at_gamma_cm-1": [154, 162, 167, 171, 200, 211, 226, 240, 246, 270, 271, 272, 278, 287, 321], "frequencies_at_zone_boundary_cm-1": {"q = (1, 0, 0) ≡ (0, 1, 0)": [84, 86, 100, 105, 155, 159, 183, 189, 212, 220, 221, 231, 245, 250, 283, 296, 314, 314], "q = (1/2, 1/2, 1/2)": [107, 107, 125, 125, 147, 147, 178, 178, 193, 193, 221, 221, 278, 278, 292, 292, 311, 311], "q = (1/2, 1/2, 0)": [127, 132, 159, 159, 174, 193, 197, 201, 217, 222, 229, 250, 250, 257, 258, 268, 275, 278], "q = (0, 0, 1/2)": [142, 142, 143, 143, 200, 200, 203, 203, 215, 215, 229, 229, 249, 249, 264, 264, 294, 294], "q = (1, 0, 1/2) ≡ (0, 1, 1/2)": [149, 149, 157, 157, 165, 165, 195, 195, 222, 222, 248, 248, 252, 252, 261, 261, 283, 283]}, "dispersion_cm-1": {"(ζ, 0, 0)": {"ζ = 0": [0, 0, 0, 154, 162, 167, 171, 200, 211, 226, 240, 246, 270, 271, 272, 278, 287, 321], "ζ = 1/4*": [88, 92, 123, 163, 164, 185, 189, 195, 209, 220, 226, 229, 256, 271, 271, 279, 282, 305], "ζ = 1/2": [127, 131, 158, 161, 181, 181, 200, 207, 212, 220, 233, 249, 253, 255, 258, 267, 274, 278], "ζ = 3/4*": [86, 94, 121, 147, 174, 193, 198, 205, 207, 207, 219, 233, 257, 258, 270, 278, 298, 302], "ζ = 1": [84, 86, 100, 105, 155, 159, 183, 189, 212, 220, 221, 231, 245, 250, 283, 296, 314, 314]}, "(0, ζ, 0)": {"ζ = 0": [0, 0, 0, 154, 162, 167, 171, 200, 211, 226, 240, 246, 270, 271, 272, 278, 287, 321], "ζ = 1/4*": [24, 25, 41, 146, 152, 173, 176, 201, 212, 226, 238, 245, 253, 266, 272, 290, 292, 320], "ζ = 1/2": [48, 49, 81, 131, 137, 178, 183, 205, 214, 223, 226, 235, 249, 257, 277, 294, 304, 318], "ζ = 3/4*": [69, 71, 114, 118, 120, 181, 187, 192, 210, 217, 224, 232, 249, 249, 281, 296, 312, 315], "ζ = 1": [84, 86, 100, 105, 155, 159, 183, 189, 212, 220, 221, 231, 245, 250, 283, 296, 314, 314]}, "(0, 0, ζ)": {"ζ = 0": [0, 0, 0, 154, 162, 167, 171, 200, 211, 226, 240, 246, 270, 271, 272, 278, 287, 321], "ζ = 1/8*": [37, 42, 63, 158, 168, 170, 174, 199, 206, 225, 231, 254, 269, 269, 274, 280, 283, 316], "ζ = 1/4": [75, 81, 122, 170, 172, 182, 183, 193, 203, 220, 221, 260, 264, 265, 272, 281, 285, 302], "ζ = 3/8*": [111, 115, 163, 167, 175, 192, 193, 201, 211, 212, 214, 255, 257, 258, 263, 275, 289, 293], "ζ = 1/2": [142, 142, 143, 143, 200, 200, 203, 203, 215, 215, 229, 229, 249, 249, 264, 264, 294, 294]}}, "density_of_states": {"bin_width_cm-1": 20, "percent_of_modes": [0, 0, 1, 1, 2, 4, 6, 8, 10, 12, 10, 9, 8, 11, 11, 5, 0]}, "mean_frequency_cm-1": 209, "mean_frequency_by_element_cm-1": {"Fe": 217, "Ni": 193}, "debye_temperature_of_the_mean_frequency_K": 401, "widest_gap_cm-1": 0, "zero_point_energy_meV_per_atom": 38.8, "vibrational_free_energy_meV_per_atom": {"50 K": 39, "100 K": 37, "200 K": 23, "298 K": 0, "600 K": -114, "1000 K": -324}, "vibrational_entropy_J_per_K_mol_atoms": {"50 K": 1.3, "100 K": 6.7, "200 K": 18.5, "298 K": 27.2, "600 K": 43.8, "1000 K": 56.4}, "isochoric_heat_capacity_J_per_K_mol_atoms": {"50 K": 3.7, "100 K": 12.6, "200 K": 20.5, "298 K": 22.8, "600 K": 24.4, "1000 K": 24.7}, "isochoric_specific_heat_at_298_K_J_per_g_K": 0.401, "mean_on_site_force_constant_N_per_m": {"Fe": 168, "Ni": 140}, "rms_displacement_along_one_axis_at_298_K_Å": {"Fe": 0.069, "Ni": 0.074}, "rms_displacement_along_one_axis_at_0_K_Å": {"Fe": 0.04, "Ni": 0.041}, "rms_displacement_by_axis_at_298_K_Å": {"Fe": {"a": 0.072, "b": 0.066, "c": 0.069}, "Ni": {"a": 0.083, "b": 0.066, "c": 0.071}}}, "measured": ["Measured on Fe2Ni (alloy, Fm-3m): Debye temperature 372.7 K (from elastic constants, from ultrasonic elastic constants at 298 K)."], "structure": {"cell": {"a": 3.228, "b": 11.513, "c": 3.736}, "sites": [["Fe", "4c", 0, 0.0829, 0.25], ["Fe", "4c", 0, 0.7511, 0.25], ["Ni", "4c", 0, 0.4214, 0.25]], "relaxed_in": "r²SCAN", "starting_structure": "a calculated one from the Alexandria database"}, "ground_state": {"method": "r²SCAN", "program": "dft", "energy_above_hull_meV_per_atom": 37, "magnetic_order": "ferromagnetic"}, "notes_on_the_results": {"notes": ["The zone's boundary is listed only where a wave doubles the cell. The softest mode there has 55% of its kinetic energy on Ni and 45% on Fe, and moves the atoms mostly along c.", "The spectrum has no gap wider than 6 cm⁻¹.", "The forces are those of its calculated ferromagnetic order at 0 K.", "The remaining notes are on the crystal's structure and ground state.", "Learned potentials relaxed some other structures of this formula and put them higher, and DFT didn't calculate them, so one may still be lower."]}, "run_times": {"this_property": ["r²SCAN single point, 101 runs (spin-polarised): from 23 s (6 atoms, 1,536 k-points) to 17 min (24 atoms, 384 k-points) on 16 vCPUs, summing to 8.6 h.", "phonopy, phonon spectrum and thermal properties from given force constants (6 atoms): 3 s on 4 vCPUs (AMD EPYC).", "phonopy, phonon density of states from given force constants (6 atoms): 3 s on 4 vCPUs (AMD EPYC).", "phonopy, phonon dispersion from given force constants (6 atoms): 2 s on 4 vCPUs (AMD EPYC).", "Together these used 138 vCPU-hours."]}}